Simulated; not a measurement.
{"formula": "Ti5Co4Ni", "space_group": "P4/mmm", "property": "orbital make-up of the electronic states", "method": {"name": "r²SCAN, with Löwdin's projections of the states", "program": "our DFT code", "known_error": "In our tests on 61 crystals, our DFT code and VASP agreed within 0.05 eV on a centre and 1 point on a share nine times in ten, but another choice of orbitals often changes a share by 10 to 60% of itself, and typically moves a centre by 0.1 eV, or by 0.3 for an early metal's d and 0.7 for a metal's p."}, "notes": ["Our DFT code projects the states on free atoms' orbitals, made orthogonal by Löwdin's method, and our own script averages over energy, so counts and shares are approximate.", "A shell's centre is the mean energy of the middle 80% of its filled states, over all its element's atoms, and its marks are the means around their 10% and 90% points. Its count includes its share of the bonds, so a formally empty shell has one too.", "Energies are from the Fermi level, and states are counted down to −12 eV, or −17 for Ti 3d. A shell may have gaps between its marks, so its centre is a mean and needn't be a level. Weight in a distant band can pull a mark far out, and the centre too.", "Densities of states are of both spins, and are converged to about 5%, except beside narrow peaks and in dips. Those at the Fermi level are averaged over about 0.1 eV, so beside a steep edge they take in its tail.", "The rest of the states lies in shells that aren't named, such as most elements' outer s, or in no orbital, as between the atoms. Most metals' empty p shells aren't projected on, so their neighbours' counts and shares take in part of that weight.", "The remaining notes are on the crystal's structure and ground state.", "r²SCAN puts the magnetic metals Cr, Fe and Co too low in energy beside many of their compounds, so one that has been made can seem unstable, most of all where that element is among its competing phases.", "r²SCAN can give a metal moments that are too large, or that the real one lacks, and can choose the wrong order."], "values": {"filled_shells": {"Ti 3d": {"electrons_per_atom": 2.9, "centre_eV": -2.36, "lower_mark_eV": -4.2, "upper_mark_eV": -0.5}, "Co 3d": {"electrons_per_atom": 7.8, "centre_eV": -2.69, "lower_mark_eV": -4.1, "upper_mark_eV": -1.5}, "Ni 3d": {"electrons_per_atom": 8.8, "centre_eV": -2.58, "lower_mark_eV": -3.6, "upper_mark_eV": -1.3}}, "states_at_the_fermi_level_per_eV_per_atom": 0.71, "mean_states_per_eV_per_atom_in_ranges_from_the_fermi_level": {"−1.5 to 0 eV": 0.64, "−0.3 to 0 eV": 0.63, "0 to 0.3 eV": 0.91, "0 to 1.5 eV": 1.39}, "shares_at_the_fermi_level_percent": {"Ti 3d": 64, "Co 3d": 12, "Ni 3d": 9, "the rest": 15}, "states_at_the_fermi_level_per_eV_per_atom_of_its_element": {"Ti 3d": 0.91, "Co 3d": 0.21, "Ni 3d": 0.65}}, "structure": {"cell": {"a": 2.987, "c": 14.971}, "sites": [["Ti", "1a", 0, 0, 0], ["Ti", "2g", 0, 0, 0.1995], ["Ti", "2g", 0, 0, 0.399], ["Co", "2h", 0.5, 0.5, 0.0992], ["Co", "2h", 0.5, 0.5, 0.3], ["Ni", "1d", 0.5, 0.5, 0.5]], "relaxed_in": "r²SCAN", "starting_structure": "a calculated one from the Alexandria database"}, "ground_state": {"method": "r²SCAN", "program": "our DFT code", "energy_above_hull_meV_per_atom": 18, "magnetic_order": "antiferromagnetic"}, "notes_on_the_results": {"notes": ["Within 1.5 eV of the Fermi level the density of states, per eV and atom and averaged over about 0.1 eV, is highest (2.61) at +1.20 eV. Within 1.5 eV of the Fermi level it is lowest (0.42) at −0.55 eV."]}, "run_times": {"this_property": ["Our DFT code, r²SCAN single point with density of states (20 atoms, 432 k-points, 1,452-point k-mesh for the density of states, spin-polarised): 3.2 min on 16 vCPUs (AMD EPYC)."]}}